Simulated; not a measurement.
{"formula": "Sr2IrZn2", "space_group": "C2/m", "property": "Mössbauer parameters", "of": {"nucleus": "193Ir"}, "method": {"name": "r²SCAN", "program": "dft", "known_error": "These runs use's own PAW data, which differ from the ground state's."}, "notes": ["Spin–orbit coupling is left out, which can move the gradients at and beside Ir. In our tests it moved some heavy elements' by next to nothing, and Bi's in Bi₂Se₃ by over half."], "structure": {"cell": {"a": 11.338, "b": 4.34, "c": 11.38, "beta": 114.43}, "sites": [["Sr", "4i", 0.0018, 0, 0.1605], ["Sr", "4i", 0.2012, 0, 0.628], ["Ir", "4i", 0.3019, 0, 0.1726], ["Zn", "4i", 0.3021, 0, 0.9444], ["Zn", "4i", 0.4999, 0, 0.6173]], "relaxed_in": "r²SCAN", "starting_structure": "a calculated one from the Alexandria database"}, "values": {"sites": {"Ir": {"isomer_shift_mm_per_s": 1.25, "quadrupole_splitting_mm_per_s": -1.73, "Vzz_1e21_V_per_m2": -10.5, "asymmetry": 0.66, "Vzz_axis": "towards a neighbouring Zn"}}}, "ground_state": {"method": "r²SCAN", "program": "dft", "energy_above_hull_meV_per_atom": null, "magnetic_order": "none"}, "notes_on_the_results": {"notes": ["The parameters are for atoms at rest. Velocities are for the γ ray of 73 keV. The splitting has the sign of eQVzz, for the ground level's tabulated quadrupole moment Q of +751 mb (Stone, IAEA, INDC(NDS)-0833, 2021).", "By Löwdin's projections in the DFT code, Ir's d orbitals hold 8.50 electrons, and dxy + dx²−y² − (dxz + dyz)/2 − dz² is +0.05, with z along the axis of Vzz. These counts move charge from anions to cations, so they compare only between sites with like neighbours, and to about 0.03 electron. A positive imbalance makes Vzz more positive, but uneven p orbitals, which aren't counted, often outweigh it.", "The isomer shift is against Ir metal, from the density at the nucleus by a straight line that is fitted to the measured shifts of 7 sites. So few sites make the known error itself unsure, and five of them are complex ions, which we calculated in salts of our own choice.", "The remaining notes are on the crystal's structure and ground state.", "We don't give the energy above the hull, which is in doubt."]}, "run_times": {"this_property": ["r²SCAN single point with electric field gradients (10 atoms, 1,680 k-points): 72 s on 16 vCPUs (Intel Xeon).", "r²SCAN single point with electric field gradients on a coarser k-mesh as a check (10 atoms, 864 k-points): 2.5 min on 4 vCPUs (Intel Xeon).", "r²SCAN single point (10 atoms, 400 k-points): 20 s on 16 vCPUs (AMD EPYC).", "Together these used 34 vCPU-minutes."]}}